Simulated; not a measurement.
{"formula": "LiCa3FeO6", "space_group": "R-3c", "property": "altermagnetism and spin splitting", "method": {"name": "r²SCAN+U (U = 2.5 eV on Fe)", "program": "dft", "known_error": "Its classing of a given order agreed with a second analysis for all 137 antiferromagnets in our tests, and r²SCAN overstated the largest splitting by 40% in the one metal that we set against photoemission (Yang et al., arXiv:2405.12575)."}, "notes": ["The remaining notes are on the crystal's structure and ground state.", "In our tests on oxides, the gap in r²SCAN with a U missed measured ones by 0.5 eV on average, and was about as often too wide as too narrow.", "r²SCAN+U can choose the wrong magnetic order, or give one to a crystal that really has none."], "structure": {"cell": {"a": 9.033, "c": 10.538}, "sites": [["Li", "6a", 0, 0, 0.25], ["Ca", "18e", 0.3611, 0, 0.25], ["Fe", "6b", 0, 0, 0], ["O", "36f", 0.0256, 0.1785, 0.3964]], "relaxed_in": "r²SCAN+U (U = 2.5 eV on Fe)", "starting_structure": "a guess, made by putting other elements into another crystal's structure, and relaxing or resizing it with learned potentials"}, "values": {"is_altermagnet": true, "largest_spin_moment_within_a_sphere_μB": 2.67, "wave_type": "g", "mean_splitting_in_the_top_1_eV_of_filled_states_eV": 0.015, "mean_splitting_in_the_bottom_1_eV_of_empty_states_eV": 0.008, "largest_splitting_in_those_filled_states_eV": 0.111, "is_clearly_below_other_sorts_of_order": true, "best_other_order_less_best_altermagnet_meV_per_magnetic_atom": 3.2}, "ground_state": {"method": "r²SCAN+U", "program": "dft", "energy_above_hull_meV_per_atom": 0, "magnetic_order": "antiferromagnetic"}, "notes_on_the_results": {"notes": ["In the calculated order, spins are opposed in all of the Fe–Fe pairs at 5.27 Å and in all at 5.50 Å. The real crystal's pattern can be another.", "It is an altermagnet, of g-wave type. No translation or inversion takes one spin's atoms to the other's, but a twofold rotation does. So the two spins' bands are split, with a sign that changes across four surfaces through Γ. Of the orders that were searched, the best that isn't an altermagnet lies 3.2 meV per Fe higher. That compares the best order of each sort on the structure and k-points of the search's rougher runs, and so leaves out what each gains by relaxing. An order that alternates from cell to cell is no altermagnet. For each of the 3 distinct ways to double the cell, the one that is most like this order was also run, with no atom moved from this order's own relaxed structure. The lowest of those, which alternates across the (101) planes, lies 3.9 meV per Fe higher. The energy that is given for the best other order counts the lowest of the doubled cells too.", "The splittings leave out spin–orbit coupling, and are between each band and the same band of the other spin at its k-point. A mean splitting is over a mesh of 1,009 k-points that is skewed to keep off the planes where symmetry allows no splitting. The largest splitting found in the top 1 eV of the filled states is 0.11 eV, between −0.29 and −0.18 eV from the valence top, at a point near k = (0.3, 0.12, 0.61). Bands are paired in order of energy, which understates a splitting where they cross. Here k is in the reciprocal axes of the conventional cell."]}, "run_times": {"this_property": ["r²SCAN+U single point with band energies, 2 runs (22 atoms, 160 k-points, bands at 252 k-points, spin-polarised): 75 s to 2.9 min each on 16 vCPUs (Intel Xeon).", "r²SCAN+U single point, 4 runs (spin-polarised): from 12 s (22 atoms, 128 k-points) to 43 s (44 atoms, 64 k-points) on 16 vCPUs (Intel Xeon), summing to 2.0 min.", "Together these used 98 vCPU-minutes."]}}